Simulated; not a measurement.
{"formula": "CaYS2", "space_group": "P6_3/mmc", "property": "orbital make-up of the electronic states", "method": {"name": "r²SCAN, with Löwdin's projections of the states", "program": "our DFT code", "known_error": "In our tests on 61 crystals, our DFT code and VASP agreed within 0.05 eV on a centre and 1 point on a share nine times in ten, but another choice of orbitals often changes a share by 10 to 60% of itself, and typically moves a centre by 0.1 eV, or by 0.3 for an early metal's d and 0.7 for a metal's p."}, "notes": ["Our DFT code projects the states on free atoms' orbitals, made orthogonal by Löwdin's method, and our own script averages over energy, so counts and shares are approximate.", "A shell's centre is the mean energy of the middle 80% of its filled states, over all its element's atoms, and its marks are the means around their 10% and 90% points. Its count includes its share of the bonds, so a formally empty shell has one too.", "Energies are from the Fermi level, and states are counted down to −17 eV. A shell may have gaps between its marks, so its centre is a mean and needn't be a level. Weight in a distant band can pull a mark far out, and the centre too.", "Densities of states are of both spins, and are converged to about 5%, except beside narrow peaks and in dips. Those at the Fermi level are averaged over about 0.1 eV, so beside a steep edge they take in its tail.", "The rest of the states lies in shells that aren't named, such as most elements' outer s, or in no orbital, as between the atoms. Most metals' empty p shells aren't projected on, so their neighbours' counts and shares take in part of that weight.", "The empty d shell of Ca is projected on for the shares, and not for the counts.", "The d shells of Ca and Y are wide enough to take in part of the neighbours' states, so their weight in the filled states and at the Fermi level can be too high."], "caution": "The crystal's structure or ground state is in some doubt; see the notes after the results.", "structure": {"cell": {"a": 3.907, "c": 13.364}, "sites": [["Ca", "2c", "1/3", "2/3", 0.25], ["Y", "2a", 0, 0, 0], ["S", "4f", "1/3", "2/3", 0.6198]], "relaxed_in": "r²SCAN", "starting_structure": "a calculated one from the Alexandria database"}, "values": {"filled_shells": {"Y 4d": {"electrons_per_atom": 2.1, "centre_eV": null, "lower_mark_eV": null, "upper_mark_eV": -0.3}, "S 3p": {"electrons_per_atom": 5.0, "centre_eV": -5.06, "lower_mark_eV": -6.2, "upper_mark_eV": -4.1}}, "states_at_the_fermi_level_per_eV_per_atom": 0.34, "mean_states_per_eV_per_atom_in_ranges_from_the_fermi_level": {"−1.5 to 0 eV": 0.17, "−0.3 to 0 eV": 0.35, "0 to 0.3 eV": 0.37, "0 to 1.5 eV": 0.48}, "shares_at_the_fermi_level_percent": {"Y 4d": 56, "Ca 3d": 26, "S 3p": 8, "the rest": 10}, "states_at_the_fermi_level_per_eV_per_atom_of_its_element": {"Ca 3d": 0.35, "Y 4d": 0.77, "S 3p": 0.058}}, "ground_state": {"method": "r²SCAN", "program": "our DFT code", "energy_above_hull_meV_per_atom": 73, "magnetic_order": "none"}, "notes_on_the_results": {"notes": ["Part of Y 4d lies far down, among the s bands, which pull its lower mark down to −12.2 eV, and can pull its centre too, which comes out at −4.49 eV, so neither is given as a value.", "Within 1.5 eV of the Fermi level the density of states, per eV and atom and averaged over about 0.1 eV, is highest (0.61) at +0.80 eV. Unaveraged, it is under 0.002, as in a gap or a very light band, from about −3.37 to −1.32 eV.", "The remaining notes are on the crystal's structure and ground state.", "Another structure of this formula, one from Alexandria in space group R-3m, lies 54 meV per atom below the crystal."]}, "run_times": {"this_property": ["Our DFT code, r²SCAN single point with density of states, 2 runs (8 atoms, 363 k-points, 1,805-point k-mesh for the density of states): 22 to 28 s each on 4 vCPUs (Intel Xeon).", "Of these, the runs added for the analysis of the shells (methods run: r²SCAN) used 1.9 vCPU-minutes.", "Of these, the runs added for the analysis of the Fermi level (methods run: r²SCAN) used 88 vCPU-seconds.", "A calculation may also rest on runs that weren't added for it."]}}